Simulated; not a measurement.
{"formula": "Cu3Al14Se24", "space_group": "Cm", "property": "band gap", "method": {"name": "HSE06, without phonons or spin–orbit coupling", "program": "dft", "known_error": "In our tests HSE06 gave no result for about one crystal in 500."}, "caution": "The crystal's structure or ground state is in some doubt; see the notes after the results.", "values": {"band_gap_eV": null}, "structure": {"cell": {"a": 12.791, "b": 7.46, "c": 18.252, "beta": 90.31}, "sites": [["Cu", "2a", 0, 0, 0], ["Cu", "2a", 0.3258, 0, 0.3378], ["Cu", "2a", 0.6649, 0, 0.6743], ["Al", "2a", 0.1705, 0, 0.5492], ["Al", "2a", 0.3188, 0, 0.0848], ["Al", "2a", 0.3351, 0, 0.7119], ["Al", "2a", 0.6548, 0, 0.0371], ["Al", "2a", 0.6593, 0, 0.4201], ["Al", "2a", 0.8316, 0, 0.214], ["Al", "2a", 0.9875, 0, 0.754], ["Al", "2a", 0.9927, 0, 0.3714], ["Al", "4b", 0.0699, 0.2387, 0.213], ["Al", "4b", 0.2468, 0.2554, 0.8796], ["Al", "4b", 0.4082, 0.2382, 0.5481], ["Se", "2a", 0.1504, 0, 0.292], ["Se", "2a", 0.1731, 0, 0.7972], ["Se", "2a", 0.3281, 0, 0.469], ["Se", "2a", 0.3308, 0, 0.9556], ["Se", "2a", 0.4902, 0, 0.6261], ["Se", "2a", 0.4998, 0, 0.1307], ["Se", "2a", 0.6571, 0, 0.2872], ["Se", "2a", 0.673, 0, 0.8013], ["Se", "2a", 0.8199, 0, 0.9619], ["Se", "2a", 0.8381, 0, 0.4646], ["Se", "2a", 0.99, 0, 0.1336], ["Se", "2a", 0.9955, 0, 0.6191], ["Se", "4b", 0.0723, 0.2321, 0.4643], ["Se", "4b", 0.0852, 0.2593, 0.9574], ["Se", "4b", 0.2338, 0.2691, 0.132], ["Se", "4b", 0.2509, 0.235, 0.6285], ["Se", "4b", 0.4124, 0.2316, 0.7998], ["Se", "4b", 0.412, 0.2627, 0.2928]], "relaxed_in": "r²SCAN", "starting_structure": "a calculated one from the Materials Project"}, "ground_state": {"method": "r²SCAN", "program": "dft", "energy_above_hull_meV_per_atom": 70, "band_gap_eV": 0.0, "magnetic_order": "antiferromagnetic"}, "notes_on_the_results": {"notes": ["HSE06 gave no result. It could not be settled whether the bands cross in HSE06.", "The remaining notes are on the crystal's structure and ground state.", "DFT often gives a metal weak moments that the real one lacks, so this one's may not be real.", "The ground state's Fermi level lies about 0.4 eV below a gap of about 1.0 eV, with 6 holes between them for every 82 atoms."]}, "run_times": {"this_property": ["HSE06 single point with band energies (82 atoms, 6 k-points, bands at 3 k-points, spin-polarised): 15 min on 32 vCPUs (Intel Xeon).", "PBEsol+U single point (82 atoms, 4 k-points, spin-polarised): 22 s on 16 vCPUs (Intel Xeon).", "HSE06 single point (82 atoms, 6 k-points, spin-polarised): 14 min on 32 vCPUs (Intel Xeon).", "Together these used 15 vCPU-hours."]}}